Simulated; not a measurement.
{"title": "The residual resistivity of WSi2 (C11b) with C on sites of Si, 3.2 for each 100 of all its sites, which is 5% of its Si sites", "composition, at.%": {"W": 33.3, "Si": 63.5, "C": 3.2}, "the perfect crystal": "WSi2 (C11b), I4/mmm (139)", "series": ["The residual resistivity of WSi2 (C11b) with C on sites of Si", "The residual resistivity of WSi2 (C11b) with defects, about 3 for each 100 of all the crystal's sites", "The residual resistivity of silicides with C on sites of Si, about 3 for each 100 of all the crystal's sites"], "method": "The Kubo–Greenwood formula, summed by our own script on the levels and velocities of plane-wave PAW DFT in VASP 6.6.1, in r²SCAN, PBEsol and LDA, all on structures that PBEsol relaxed at 520 eV on 2×2×2 k-points. Each method has one self-consistent run on each cell, on 8 other inequivalent k-points, at 400 eV, with a Gaussian smearing of 0.1 eV and the PBE PAW datasets C, Si and W. The runs have no spin, and no moments were tried. A periodic cell conducts perfectly by itself, so each one's conductivity, as a mean over directions, was summed with an added scattering rate η of 0.1 to 0.5 eV (a Lorentzian's half width), and fitted to 1/(ρ + aη) + cη. The result is the cells' mean ρ, and the extrapolation is our own. The atoms are at rest, so it leaves out phonons, as well as grain boundaries, surfaces, spin–orbit coupling and localisation beyond the cell.", "structures found by": "Three supercells of different shapes each had 63 W and 126 Si sites. In each, 6 random Si atoms were replaced by C. Each cell was shaken and relaxed on the learned potential PET-MAD, and PBEsol then relaxed its atoms and its cell. The disorder is frozen in, and wasn't annealed. We didn't calculate whether the crystal would hold so much, or would hold it in this form, so a real film may instead have other defects, clusters or a second phase.", "our tests": "We compared about 680 of our results with about 3 defects for each 100 sites, in PBEsol, with the dilute limit by another method and program, which they needn't match exactly. In hosts with ample carriers, about 530 defects with no spin gave a median of 0.99 times that limit, with four fifths between 0.78 and 1.22 times, and all between 0.3 and 2.5. Another 70 weak scatterers, whose limit is under 5 µΩ·cm, gave 0.8 to 2.3 times, and 34 that were run with spin 0.2 to 1.9. In semimetals and other hosts with few carriers, 46 gave 0.1 to 3.3 times. That leaves out the cases that we call unresolved and ten whose guests lay in another place, and no larger amount was compared. The functionals share these errors, so their spread is no bound on them.", "lab check": "This method narrowly passed its lab check on crystals. r²SCAN (or PBEsol, for three with moments) was off by a factor of 1.32 on average, where our limit for passing is 1.35, against the measured residual resistivities of 21 crystals with 2 to 26% of vacancies or solutes. It gave 0.6 to 1.3 times the measured value, but 3.5 times for one nitride whose perfect crystal is unstable. It put in the right order all ten pairs that differ only in amount, and whose measured values differ by over 20%. None had interstitials or exchanged atoms, and none was of NiAl, TiN, Ru, Mo, Rh or Ir.", "doubts": ["Some of these results are doubtful; see the notes after them."], "results": {"r²SCAN": {"the residual resistivity, in µΩ·cm": 24.2, "the same from each cell alone, µΩ·cm": [26.6, 30.0, 15.8], "the same from η of 0.2 to 0.6 eV, µΩ·cm": 35.0, "the same for the perfect crystal, which should give zero, µΩ·cm": 1.3, "states at the Fermi level, per eV and atom": 0.12, "the perfect crystal's states there": 0.069}, "PBEsol": {"the residual resistivity, in µΩ·cm": 29.8, "the same from each cell alone, µΩ·cm": [23.9, 48.0, 17.5], "the same from η of 0.2 to 0.6 eV, µΩ·cm": 42.8, "the same for the perfect crystal, which should give zero, µΩ·cm": 1.2, "states at the Fermi level, per eV and atom": 0.15, "the perfect crystal's states there": 0.073}, "LDA": {"the residual resistivity, in µΩ·cm": 29.9, "the same from each cell alone, µΩ·cm": [23.6, 49.0, 17.2], "the same from η of 0.2 to 0.6 eV, µΩ·cm": 43.1, "the same for the perfect crystal, which should give zero, µΩ·cm": 1.2, "states at the Fermi level, per eV and atom": 0.15, "the perfect crystal's states there": 0.074}}, "the methods' range, as % of their mean": 20, "the resistivity over the number of defects for each 100 of all the sites, µΩ·cm": {"r²SCAN": 7.6, "PBEsol": 9.4, "LDA": 9.4}, "each element's rough share of the states at the Fermi level within the atoms' spheres, in r²SCAN, %": {"W": 76, "Si": 20, "C": 4}, "the relaxed cells, in PBEsol": {"density, g/cm³": 9.98, "the perfect crystal's density, g/cm³": 9.95, "swelling over the perfect crystal with as many sites, % by volume (unsure by 0.5 points or more)": -1.0, "the largest principal strain of any cell against the perfect crystal, at equal volumes, % (unsure by up to 2 points)": 0.9, "rms move of the atoms from their sites, Å": 0.13, "shortest and typical distance from an atom of the first element to the nearest of the second, Å": {"C–C": [3.26, 5.1], "C–W": [2.2, 2.26], "C–Si": [1.99, 2.07], "W–W": [3.03, 3.16], "W–Si": [2.49, 2.59], "Si–Si": [2.52, 2.59]}}, "the first cell": {"vectors, Å": [[-11.123, 4.766, 3.931], [6.357, 9.534, 7.861], [1.59, 7.943, -11.789]], "atoms, Å": [["C", -3.19, 9.52, -4.64], ["C", 3.16, 6.41, 4.4], ["C", -6.34, 9.57, 4.54], ["C", 3.18, 9.5, 3.36], ["C", -3.18, 12.7, 4.57], ["C", -4.78, 4.76, -0.65], ["Si", 1.6, 7.96, -9.15], ["Si", 1.59, 7.96, -6.56], ["Si", -1.57, 11.13, -9.15], ["Si", -1.64, 11.08, -6.54], ["Si", -1.59, 4.76, -1.3], ["Si", -1.58, 4.78, 1.31], ["Si", -0.02, 6.36, -5.23], ["Si", -0.01, 6.35, -2.64], ["Si", 0.02, 3.2, 2.63], ["Si", 1.61, 11.16, -6.55], ["Si", 1.58, 4.76, -1.32], ["Si", 1.59, 4.78, 1.3], ["Si", -6.33, 12.71, -5.22], ["Si", -6.35, 12.71, -2.63], ["Si", -6.37, 6.36, 2.63], ["Si", -6.35, 6.37, 5.25], ["Si", -4.78, 7.91, -1.32], ["Si", -4.76, 7.93, 1.3], ["Si", -3.18, 9.52, -2.55], ["Si", -3.18, 12.73, -5.23], ["Si", -3.18, 12.72, -2.63], ["Si", -3.17, 6.38, 2.64], ["Si", -3.2, 6.39, 5.25], ["Si", -1.6, 7.92, -1.31], ["Si", -1.58, 7.94, 1.3], ["Si", -0.01, 9.54, -5.24], ["Si", 0.0, 9.53, -2.64], ["Si", -0.02, 12.72, -5.23], ["Si", -0.01, 12.72, -2.63], ["Si", 0.03, 6.38, 2.63], ["Si", 0.01, 6.38, 5.26], ["Si", 1.59, 7.94, -1.33], ["Si", 1.69, 7.99, 1.32], ["Si", 3.18, 9.55, -5.24], ["Si", 3.18, 9.53, -2.65], ["Si", 3.26, 12.81, -5.24], ["Si", 3.17, 12.71, -2.62], ["Si", 3.38, 6.2, 2.43], ["Si", -7.95, 11.11, -1.32], ["Si", -7.96, 11.12, 1.27], ["Si", -7.88, 8.01, 6.54], ["Si", -6.35, 15.92, -2.61], ["Si", -6.35, 9.54, 2.51], ["Si", -4.77, 11.12, -1.32], ["Si", -4.77, 11.12, 1.28], ["Si", -4.85, 8.06, 6.55], ["Si", -3.19, 15.92, -2.61], ["Si", -3.18, 9.54, 2.63], ["Si", -3.18, 9.56, 5.25], ["Si", -1.58, 11.12, -1.31], ["Si", -1.57, 11.11, 1.29], ["Si", -1.6, 7.97, 6.56], ["Si", -0.01, 15.9, -2.62], ["Si", 0.01, 9.53, 2.61], ["Si", 0.01, 9.53, 5.25], ["Si", 1.58, 11.12, -1.32], ["Si", 1.67, 11.04, 1.31], ["Si", 3.25, 15.81, -5.23], ["Si", 3.17, 15.9, -2.61], ["Si", 3.17, 9.54, 5.38], ["Si", 4.77, 11.12, -1.31], ["Si", 4.72, 11.01, 1.32], ["Si", 6.28, 15.8, -5.22], ["Si", 6.37, 15.9, -2.6], ["Si", -6.35, 12.71, 2.59], ["Si", -6.42, 12.8, 5.25], ["Si", -4.77, 14.32, -1.31], ["Si", -4.77, 14.31, 1.29], ["Si", -4.86, 17.58, -1.3], ["Si", -4.76, 17.47, 1.32], ["Si", -4.76, 11.17, 6.53], ["Si", -3.19, 19.08, -2.58], ["Si", -3.17, 12.7, 2.52], ["Si", -1.58, 14.31, -1.3], ["Si", -1.57, 14.3, 1.29], ["Si", -1.6, 17.49, -1.29], ["Si", -1.58, 17.48, 1.31], ["Si", -1.64, 11.2, 6.55], ["Si", -1.58, 11.13, 9.17], ["Si", 0.02, 12.68, 2.61], ["Si", 0.06, 12.75, 5.25], ["Si", 1.59, 14.3, -1.3], ["Si", 1.6, 14.29, 1.3], ["Si", 1.59, 17.48, -1.3], ["Si", 1.65, 17.53, 1.32], ["Si", 1.57, 11.13, 6.56], ["Si", 3.18, 19.07, -2.61], ["Si", 3.18, 12.68, 2.61], ["Si", 3.11, 12.77, 5.25], ["Si", 4.76, 14.3, -1.28], ["Si", 4.76, 14.28, 1.3], ["Si", 4.77, 17.48, -1.28], ["Si", -1.64, 8.0, -6.53], ["Si", 4.75, 11.14, 6.57], ["Si", -1.59, 1.6, 1.32], ["Si", 6.33, 12.66, 2.63], ["Si", -0.02, 3.15, -2.63], ["Si", -4.73, 14.21, 6.54], ["Si", -4.79, 14.28, 9.19], ["Si", -3.17, 15.88, 2.63], ["Si", -3.18, 15.85, 5.24], ["Si", -1.6, 20.66, -1.28], ["Si", -7.94, 11.12, -6.54], ["Si", -1.66, 14.22, 6.53], ["Si", -7.96, 4.76, 1.31], ["Si", 0.01, 15.89, 2.62], ["Si", 0.05, 15.79, 5.25], ["Si", -4.78, 11.12, -9.15], ["Si", -4.71, 11.07, -6.53], ["Si", -4.77, 4.77, 1.41], ["Si", -3.18, 6.35, -5.24], ["Si", -3.25, 6.27, -2.61], ["Si", -3.18, 19.05, 2.66], ["Si", -9.54, 9.51, -2.62], ["Si", -9.54, 6.35, 2.64], ["Si", -9.52, 6.37, 5.24], ["Si", -7.94, 7.89, -1.31], ["Si", -7.95, 7.92, 1.29], ["Si", -6.35, 9.52, -5.23], ["Si", -6.36, 9.51, -2.63], ["W", 1.58, 7.95, -11.77], ["W", -3.22, 3.23, -0.01], ["W", -1.59, 4.75, -3.93], ["W", 0.0, 6.36, -7.83], ["W", 0.0, 3.18, 0.0], ["W", -9.54, 9.52, -0.01], ["W", -6.34, 12.72, -7.84], ["W", -6.33, 6.29, -0.01], ["W", -4.72, 7.98, -3.94], ["W", -3.17, 9.55, -7.93], ["W", -3.17, 12.74, -7.83], ["W", -3.22, 6.31, -0.01], ["W", -1.64, 7.97, -3.93], ["W", 0.01, 9.55, -7.85], ["W", -1.59, 4.79, 3.94], ["W", 0.01, 6.36, 0.0], ["W", 1.58, 7.94, -3.95], ["W", -7.93, 14.33, -3.94], ["W", 1.64, 4.85, 3.94], ["W", -7.89, 11.08, 3.88], ["W", -7.93, 11.12, -3.92], ["W", -7.9, 7.99, 3.94], ["W", -6.36, 9.51, -0.04], ["W", -4.72, 11.08, -3.94], ["W", -4.81, 8.0, 3.93], ["W", -3.18, 9.52, 0.02], ["W", -1.64, 11.08, -3.94], ["W", -1.58, 7.96, 3.93], ["W", 0.0, 9.52, -0.02], ["W", 1.58, 11.14, -3.94], ["W", 1.65, 7.94, 3.93], ["W", 3.19, 9.51, -0.11], ["W", 4.76, 11.12, -3.92], ["W", 4.68, 7.95, 3.94], ["W", -6.35, 12.7, -0.02], ["W", -4.77, 14.32, -3.92], ["W", -4.8, 17.55, -3.83], ["W", -4.78, 11.12, 3.94], ["W", -3.17, 12.7, -0.03], ["W", -1.61, 14.32, -3.93], ["W", -3.19, 9.55, 7.87], ["W", -1.62, 11.17, 3.94], ["W", 0.0, 12.69, 0.0], ["W", 1.57, 14.31, -3.92], ["W", -0.01, 9.55, 7.85], ["W", 1.63, 11.05, 3.91], ["W", 3.18, 12.69, 0.0], ["W", 4.76, 14.31, -3.81], ["W", 4.77, 17.5, -3.89], ["W", 4.72, 11.05, 3.93], ["W", -4.77, 17.43, 3.95], ["W", -4.71, 14.22, 3.93], ["W", -3.18, 15.9, 0.01], ["W", -3.2, 12.71, 7.95], ["W", -1.62, 14.24, 3.93], ["W", 0.01, 15.9, 0.0], ["W", 0.04, 12.76, 7.86], ["W", 1.58, 14.28, 3.85], ["W", 3.18, 15.9, 0.01], ["W", -3.17, 19.07, 0.04], ["W", -3.19, 15.87, 7.87], ["W", -1.57, 17.44, 3.94], ["W", 0.01, 19.07, 0.01]]}, "notes_on_the_results": {"doubts": ["In r²SCAN, PBEsol and LDA the cells differ so much that the value is over 15% unsure.", "In r²SCAN, PBEsol and LDA a higher range of η moves the value by over 20%.", "In r²SCAN, PBEsol and LDA the cells have so few levels near the Fermi level that the extrapolation is doubtful.", "The perfect crystal has few or slow carriers, which so few k-points sample poorly, so with few or weak defects the value may be off severalfold.", "In the relaxation up to 5 of a cell's atoms on sites moved by over 0.6 Å, so many of its defects may have changed their form, and the name says only how they began."]}, "run_times": ["relaxations with the learned potential PET-MAD, and not DFT, 4 runs (189 atoms): 39 to 52 s each on 4 vCPUs (AMD EPYC).", "PBEsol relaxation, in VASP, 4 runs (189 atoms): 356 to 3,099 s each on 32 vCPUs (AMD EPYC, Intel Xeon).", "r²SCAN single point with optical matrix elements, in VASP, 6 runs (189 atoms): 620 to 1,523 s each on 32 vCPUs (AMD EPYC, Intel Xeon).", "PBEsol single point with optical matrix elements, in VASP, 6 runs (189 atoms): 425 to 1,308 s each on 32 vCPUs (AMD EPYC, Intel Xeon).", "LDA single point with optical matrix elements, in VASP, 6 runs (189 atoms): 498 to 1,168 s each on 32 vCPUs (AMD EPYC, Intel Xeon)."]}